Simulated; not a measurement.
{"formula": "KLi2RhF6", "space_group": "C2/c", "property": "effective masses", "method": {"name": "r²SCAN without spin–orbit coupling or phonons, as the bare bands' conductivity masses, averaged over each edge's carriers at 300 K", "program": "The DFT code and BoltzTraP2 26.3.1"}, "notes": ["A carrier's mass is the harmonic mean over directions.", "The distance to the next band is the least at one k-point, among the states within 0.1 eV of the edge.", "A density-of-states mass gives the effective density of states at 300 K, and can lie under the conductivity mass where a band isn't parabolic.", "Values are capped at 50 mₑ. A heavier mass is only rough, and the interpolation's noise can make it far too light.", "Coordinates of k are in the reciprocal axes of the conventional cell.", "The remaining notes are on the crystal's structure and ground state.", "In our tests on compounds of Rh, Ir, Pd, Pt or Au with oxygen or a halogen, the gap in r²SCAN was typically 30 to 50% narrower than HSE06's, which may itself be too wide."], "caution": "Some of these results are doubtful; see the notes after them.", "values": {"electron_mass_mₑ": 4.3, "electron_masses_by_direction_mₑ": {"at 11° from [10−1]": 2.8, "along b": 3.4, "at 24° from the normal to the ab plane": 22}, "electron_density_of_states_mass_mₑ": 5.2, "effective_density_of_conduction_states_at_300_K_per_cm3": 3e+20, "conduction_bottom_at": "Γ", "distance_to_the_next_conduction_band_eV": 0.0, "hole_mass_mₑ": "over 50", "hole_masses_by_direction_mₑ": {"at 4° from the normal to the ab plane": 34, "along b": "over 50", "at 4° from a": "over 50"}, "hole_density_of_states_mass_mₑ": 33, "effective_density_of_valence_states_at_300_K_per_cm3": 4.8e+21, "valence_top_at": "zone-boundary point k = (0, 1, 0)", "distance_to_the_next_valence_band_eV": 0.0}, "structure": {"cell": {"a": 8.339, "b": 10.17, "c": 6.058, "beta": 91.79}, "sites": [["K", "4e", 0, 0.0833, 0.25], ["Li", "8f", 0.1462, 0.3976, 0.3334], ["Rh", "4e", 0, 0.7009, 0.25], ["F", "8f", 0.0634, 0.3056, 0.0667], ["F", "8f", 0.1433, 0.153, 0.6631], ["F", "8f", 0.1535, 0.4397, 0.67]], "relaxed_in": "r²SCAN", "starting_structure": "a calculated one from the Alexandria database"}, "ground_state": {"method": "r²SCAN", "program": "dft", "energy_above_hull_meV_per_atom": 60, "magnetic_order": "none"}, "notes_on_the_results": {"notes": ["Holes, whose edge lies at the zone-boundary point k = (0, 1, 0): 34.5 mₑ at 4° from the normal to the ab plane, 99 along b and 100 at 4° from a, with a harmonic mean of 61. Their density-of-states mass, with all bands and valleys, is 33.4 mₑ. At the edge's own wavevector, the next band lies 0.07 eV lower. Among the states within 0.1 eV of the edge, that vertical distance falls to zero.", "The gap of these bands, 2.64 eV, is well under HSE06's with spin–orbit coupling, 4.47, but HSE06 can overstate the gaps of such compounds, so either may be the nearer."], "on_the_method": {"known_error": "We have no test on bands as narrow as its electrons' and holes', whose masses depend strongly on the functional, and whose real carriers often hop as small polarons."}}, "run_times": {"this_property": ["r²SCAN single point with band energies, 5 runs (20 atoms, 36 k-points): from 4 s (bands at 63 k-points) to 25 s (bands at 320 k-points) on 16 vCPUs, summing to 73 s.", "BoltzTraP2, band interpolation and Boltzmann transport (20 atoms, 10 bands, 401 irreducible k-points): 7 s on 4 vCPUs (AMD EPYC).", "Together these used 20 vCPU-minutes."]}}